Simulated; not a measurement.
{"formula": "C12H20Cl2N2OPt", "space_group": "P-1", "property": "Bader charges", "method": {"name": "r²SCAN+rVV10, with Bader's analysis of the density", "program": "our DFT code", "known_error": "In our tests on over 100 crystals, our DFT code's and VASP's mean charges of an element differed by 0.01 e in the median, and by about 0.3 e at most, in perchlorates, where our DFT code's match a calculation with all the electrons."}, "notes": ["Sites are numbered by element in the order of the structure's list, and are given only where an element's atoms differ by 0.05 e or more.", "A Bader charge is not an oxidation state: in a salt it's usually smaller, and in an alloy it also counts how the atoms share the space.", "Our own script averages the atoms' charges, and gives any maximum of the density on a bond between two like atoms of a non-metal or metalloid to those atoms.", "The values leave out spin–orbit coupling.", "The remaining notes are on the crystal's structure and ground state.", "In a crystal of molecules, the gap in r²SCAN+rVV10 was typically 35 to 45% narrower than by G₀W₀ in our tests.", "With spin–orbit coupling a gap in r²SCAN+rVV10 is usually too narrow, so it needn't be nearer the real one than the gap without."], "values": {"mean_charges_e": {"N": -1.05, "H": 0.1, "Pt": 0.63, "C": 0.15, "O": -1.16, "Cl": -0.56}, "charges_of_unlike_sites_e": {"N1": -1.01, "N2": -1.09, "H1": 0.07, "H2": 0.04, "H3": 0.04, "H4": 0.02, "H5": 0.06, "H6": 0.04, "H7": 0.07, "H8": 0.01, "H9": 0.01, "H10": 0.44, "H11": 0.03, "H12": 0.07, "H13": 0.09, "H14": 0.42, "H15": 0.09, "H16": 0.46, "H17": 0.01, "H18": 0.02, "H19": 0.01, "H20": 0.0, "C1": 0.46, "C2": 0.28, "C3": 0.3, "C4": 0.01, "C5": 0.0, "C6": 0.51, "C7": 0.02, "C8": 0.28, "C9": 0.01, "C10": -0.03, "C11": -0.03, "C12": -0.03}, "mean_basin_volumes_Å3": {"N": 9.9, "H": 6.1, "Pt": 20.5, "C": 9.3, "O": 14.3, "Cl": 29.3}}, "structure": {"cell": {"a": 6.347, "b": 9.827, "c": 12.466, "alpha": 107.55, "beta": 91.68, "gamma": 107.69}, "sites": [["N", "2i", 0.2072, 0.1517, 0.2827], ["N", "2i", 0.2775, 0.2107, 0.0669], ["H", "2i", 0.0264, 0.4582, 0.2515], ["H", "2i", 0.0351, -0.0006, 0.6621], ["H", "2i", 0.0728, 0.2818, 0.408], ["H", "2i", 0.1096, 0.511, 0.6246], ["H", "2i", 0.12, 0.9167, 0.2381], ["H", "2i", 0.1605, 0.6164, 0.3746], ["H", "2i", 0.1356, 0.4249, 0.0345], ["H", "2i", 0.1588, 0.1516, 0.5477], ["H", "2i", 0.2155, 0.9133, 0.4335], ["H", "2i", 0.2128, 0.1797, 0.9836], ["H", "2i", 0.2978, 0.3863, 0.3535], ["H", "2i", 0.298, 0.2001, 0.7691], ["H", "2i", 0.3366, 0.7018, 0.1119], ["H", "2i", 0.361, 0.1579, 0.2569], ["H", "2i", 0.33, 0.6561, 0.8046], ["H", "2i", 0.383, 0.1499, 0.068], ["H", "2i", 0.4111, 0.3989, 0.5517], ["H", "2i", 0.4485, 0.0158, 0.3847], ["H", "2i", 0.4345, 0.1628, 0.5828], ["H", "2i", 0.4352, 0.688, 0.5464], ["Pt", "2i", 0.0039, 0.1493, 0.1487], ["C", "2i", -0.0003, 0.4552, 0.676], ["C", "2i", 0.1317, 0.011, 0.3143], ["C", "2i", 0.2382, 0.2888, 0.3827], ["C", "2i", 0.2868, 0.0166, 0.4121], ["C", "2i", 0.296, 0.4694, 0.0871], ["C", "2i", 0.2915, 0.4204, 0.7771], ["C", "2i", 0.3176, 0.1566, 0.5142], ["C", "2i", 0.3932, 0.3716, 0.1117], ["C", "2i", 0.3981, 0.2983, 0.48], ["C", "2i", 0.4089, 0.6237, 0.1311], ["C", "2i", 0.3856, 0.3205, 0.8022], ["C", "2i", 0.4026, 0.576, 0.8197], ["O", "2i", 0.0898, 0.3572, 0.7111], ["Cl", "2i", 0.216, 0.8536, 0.0036], ["Cl", "2i", 0.305, 0.906, 0.7589]], "relaxed_in": "r²SCAN+rVV10", "starting_structure": "a measured one from the Crystallography Open Database"}, "ground_state": {"method": "r²SCAN+rVV10", "program": "our DFT code", "energy_above_hull_meV_per_atom": 163, "magnetic_order": "none"}, "run_times": {"this_property": ["Our DFT code, r²SCAN+rVV10 single point with Bader charges (76 atoms, 72 k-points): 30 s on 16 vCPUs (AMD EPYC)."]}}